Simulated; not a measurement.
{"formula": "Ca2Pd4InSi3", "space_group": "P-4m2", "property": "Bader charges", "method": {"name": "r²SCAN, with Bader's analysis of the density", "program": "our DFT code", "known_error": "In our tests on over 100 crystals, our DFT code's and VASP's mean charges of an element differed by 0.01 e in the median, and by about 0.3 e at most, in perchlorates, where our DFT code's match a calculation with all the electrons."}, "notes": ["Sites are numbered by element in the order of the structure's list, and are given only where an element's atoms differ by 0.05 e or more.", "A Bader charge is not an oxidation state: in a salt it's usually smaller, and in an alloy it also counts how the atoms share the space.", "Our own script averages the atoms' charges, and gives any maximum of the density on a bond between two like atoms of a non-metal or metalloid to those atoms.", "Electrons between the atoms, as in an electride, count as an atom's unless the density has a maximum there."], "structure": {"cell": {"a": 4.229, "c": 10.363}, "sites": [["Ca", "2g", 0, 0.5, 0.2425], ["Pd", "1a", 0, 0, 0], ["Pd", "1b", 0.5, 0.5, 0], ["Pd", "2g", 0, 0.5, 0.6525], ["In", "1c", 0.5, 0.5, 0.5], ["Si", "1d", 0, 0, 0.5], ["Si", "2g", 0, 0.5, 0.8806]], "relaxed_in": "r²SCAN", "starting_structure": "a calculated one from the Alexandria database"}, "values": {"mean_charges_e": {"Ca": 1.44, "Pd": -0.97, "In": 0.41, "Si": 0.2}, "charges_of_unlike_sites_e": {"Pd1": -0.85, "Pd2": -0.85, "Pd3": -1.09, "Si1": -0.17, "Si2": 0.38}, "mean_basin_volumes_Å3": {"Ca": 13.6, "Pd": 22.0, "In": 19.1, "Si": 17.0}}, "ground_state": {"method": "r²SCAN", "program": "our DFT code", "energy_above_hull_meV_per_atom": 60, "magnetic_order": "none"}, "run_times": {"this_property": ["Our DFT code, r²SCAN single point with Bader charges (10 atoms, 486 k-points): 45 s on 4 vCPUs (Intel Xeon)."]}}